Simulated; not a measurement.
{"material": "amorphous In₇₃Sn₂₇ oxide", "family": "amorphous oxide semiconductors", "design": {"base": "In", "second": "Sn", "second_percent": 27, "third": null, "third_percent": 0, "fourth": null, "fourth_percent": 0}, "nominal_atomic_percent": {"In": 27.7, "O": 62.05, "Sn": 10.25}, "method": "One cell of this glass, which learned potentials quenched from the melt and DFT then relaxed. One cell's values scatter about the glass's. Springs kept the hot anions from pairing. So fast a quench leaves more disorder than a real glass has, and the composition may really crystallise or unmix. VASP then calculated the cells in r²SCAN+rVV10 at one k-point, without spin. A cell counts as relaxed if no force is over 0.15 eV/Å. A learned potential proposes how the ions follow a strain or a field, and directions in which it slides are pinned. That can leave one cell's modulus a fifth too high. The moduli are Voigt's averages, an upper bound. Neighbours are counted within 1.32 times the cation's usual distance to its three nearest anions, and their means are over the cations. The mean bond length averages each kind of bond's median. The formation energy is from the elements' crystals and molecules, whose runs had their own cutoff and k-meshes, with no correction. The electrons' responses are plain r²SCAN's. ε∞ is from our DFT code, by perturbation theory on a 3×3×3 mesh, with the cells as VASP had relaxed them. The ions' part of κ is VASP's, with Born charges from a finite field at one k-point. The spectrum is VASP's, of independent electrons on a 3×3×3 mesh, with the empty bands raised by HSE06's shift. Tauc's line is fitted where α is 30,000 to 200,000 per cm, and no gap is given where it ends well below the cells' lowest transitions. The index is at 633 nm, from our DFT code's ε∞, with that spectrum's dispersion.", "check_against_measurements": {"summary": "Against measurements on dense films and bulk glasses of oxides and oxynitrides, this method's mean error, and its root-mean-square error in a change, were: density 1% low and 5% (45 cases); Young's modulus 18% low and 21% (29 cases); index 1% high and 3% (34 cases); dielectric constant κ 3% low and 37% (76 cases); Tauc gap 13% low and 23% (31 cases, and 1 with no value). Over amorphous materials of all sorts, they were 1% high and 2% for 50 bond lengths, and 1% high and 13% for 53 coordination numbers. No formation energy or thermal conductivity was compared. Those cases had ε∞ from VASP's finite field at one k-point, so the index and κ with our DFT code's ε∞ haven't been compared with measurements.", "properties": {"density": {"bar": "met", "least_change_taken_as_resolved": "12%"}, "Young's modulus": {"bar": "missed, with an error in a change of 21% (23% among films), against a bar of 11% and 64% for predicting no change", "least_change_taken_as_resolved": "26%"}, "refractive index": {"bar": "missed, with an error in a change of 4.1% among films, against a bar of 3.5% and 19% for predicting no change", "least_change_taken_as_resolved": "7%"}, "dielectric constant κ": {"bar": "missed, with an error in a change of 37% (45% among films), against a bar of 15% and 90% for predicting no change", "least_change_taken_as_resolved": "57%"}, "mean bond length": {"bar": "missed, with an error in a change of 2.7% among films, against a bar of 2% and 22% for predicting no change", "least_change_taken_as_resolved": "4%"}, "mean coordination number": {"bar": "missed, with an error in a change of 13% (15% among films), against a bar of 10% and 69% for predicting no change", "least_change_taken_as_resolved": "17%"}}}, "atoms_in_the_cell": {"In": 28, "O": 62, "Sn": 10}, "density_g_per_cm3": 6.836, "youngs_modulus_gpa": 119.447, "mean_coordination": 5.816, "mean_bond_length_angstrom": 2.137, "formation_energy_ev_per_atom": -1.786, "static_dielectric_constant": 16.424, "refractive_index": 2.181, "bulk_modulus_gpa": 123.869, "shear_modulus_gpa": 44.594, "electronic_dielectric_constant": 4.452, "hse06_gap_between_levels_at_gamma_ev": 2.162, "failures": [], "structure_from_the_learned_potential": {"cubic_cell_side_angstrom": 10.964, "positions_angstrom": {"In": [[2.2, 5.433, 7.323], [4.285, 2.954, 10.915], [9.081, 1.677, 0.475], [3.273, 6.142, 10.645], [6.902, 0.666, 8.739], [7.637, 7.01, 4.167], [10.837, 7.806, 4.763], [1.427, 8.759, 2.034], [1.313, 8.427, 7.622], [9.502, 0.153, 3.429], [1.837, 10.461, 5.021], [7.81, 9.364, 6.378], [5.549, 5.925, 1.972], [4.953, 5.365, 5.403], [8.682, 8.149, 1.42], [8.206, 6.167, 7.307], [10.353, 3.515, 5.329], [6.574, 0.267, 1.692], [9.905, 3.312, 8.354], [2.647, 5.473, 3.044], [3.582, 0.459, 7.75], [7.648, 4.623, 10.643], [5.045, 8.793, 3.361], [3.672, 0.455, 2.495], [4.855, 8.451, 6.94], [10.802, 0.37, 7.341], [1.078, 0.479, 10.603], [3.74, 9.512, 10.789]], "O": [[1.864, 6.847, 9.044], [7.898, 8.772, 10.497], [3.909, 6.609, 6.726], [8.69, 10.38, 8.022], [10.659, 8.428, 0.316], [8.881, 7.6, 5.757], [4.924, 1.702, 1.429], [6.911, 2.069, 7.183], [10.597, 1.813, 4.148], [1.803, 1.057, 6.531], [0.574, 2.208, 9.405], [9.334, 6.048, 0.632], [3.599, 4.149, 4.361], [5.363, 6.649, 10.905], [8.564, 2.986, 9.861], [0.208, 9.625, 6.13], [1.071, 5.61, 0.645], [0.015, 4.853, 9.276], [2.07, 2.413, 0.885], [8.093, 0.012, 5.093], [7.805, 6.146, 9.347], [10.079, 7.653, 8.64], [9.484, 7.084, 3.128], [3.04, 9.531, 6.798], [0.925, 4.21, 3.258], [0.562, 9.986, 8.809], [9.834, 2.018, 6.806], [2.204, 10.517, 1.16], [5.755, 4.056, 9.813], [10.481, 3.471, 1.132], [2.792, 7.877, 0.69], [3.028, 9.573, 3.577], [7.241, 0.721, 10.731], [5.005, 9.806, 1.442], [6.34, 2.714, 4.572], [8.28, 10.018, 2.195], [4.278, 6.763, 3.504], [9.507, 4.711, 6.815], [1.042, 6.904, 6.235], [6.894, 4.346, 1.536], [1.299, 3.865, 6.19], [3.819, 4.859, 1.36], [4.888, 8.796, 9.157], [2.308, 1.502, 3.786], [4.296, 1.354, 5.932], [2.875, 4.228, 9.785], [1.034, 6.858, 3.056], [3.827, 3.866, 7.019], [6.883, 7.867, 7.646], [8.069, 1.788, 2.369], [6.408, 5.008, 6.921], [5.541, 10.961, 3.708], [4.874, 1.746, 8.917], [9.956, 0.233, 10.283], [9.234, 4.413, 3.673], [2.922, 0.049, 9.641], [10.744, 0.825, 1.658], [5.964, 10.48, 7.007], [6.776, 7.624, 2.342], [0.179, 9.595, 3.561], [6.543, 5.286, 3.975], [6.148, 8.303, 5.125]], "Sn": [[6.257, 0.946, 5.426], [6.486, 7.66, 9.629], [10.483, 5.381, 2.242], [2.829, 2.697, 5.539], [10.907, 6.644, 10.185], [0.784, 2.298, 2.537], [9.629, 9.411, 9.571], [1.077, 3.726, 10.626], [7.473, 3.523, 3.251], [5.594, 3.437, 7.913]]}}, "structure_relaxed_by_dft": {"cubic_cell_side_angstrom": 10.943, "positions_angstrom": {"In": [[2.202, 5.413, 7.329], [4.274, 2.941, 10.888], [9.058, 1.679, 0.473], [3.263, 6.128, 10.624], [6.896, 0.661, 8.732], [7.622, 6.998, 4.159], [10.826, 7.786, 4.758], [1.42, 8.747, 2.029], [1.319, 8.412, 7.605], [9.489, 0.151, 3.431], [1.83, 10.449, 5.012], [7.809, 9.351, 6.367], [5.535, 5.908, 1.964], [4.947, 5.356, 5.4], [8.664, 8.134, 1.421], [8.208, 6.174, 7.301], [10.341, 3.511, 5.305], [6.563, 0.264, 1.698], [9.858, 3.302, 8.316], [2.639, 5.455, 3.032], [3.591, 0.455, 7.736], [7.631, 4.611, 10.623], [5.027, 8.768, 3.354], [3.667, 0.457, 2.499], [4.848, 8.441, 6.925], [10.796, 0.386, 7.351], [1.079, 0.476, 10.58], [3.732, 9.496, 10.77]], "O": [[1.847, 6.845, 9.041], [7.88, 8.766, 10.479], [3.91, 6.593, 6.746], [8.675, 10.364, 8.011], [10.642, 8.411, 0.316], [8.876, 7.591, 5.745], [4.919, 1.71, 1.438], [6.915, 2.069, 7.18], [10.587, 1.804, 4.136], [1.801, 1.061, 6.529], [0.564, 2.197, 9.354], [9.308, 6.032, 0.626], [3.594, 4.137, 4.349], [5.347, 6.649, 10.884], [8.515, 2.965, 9.817], [0.199, 9.609, 6.129], [1.068, 5.591, 0.64], [10.928, 4.842, 9.25], [2.069, 2.402, 0.86], [8.079, 0.016, 5.08], [7.79, 6.138, 9.335], [10.041, 7.632, 8.615], [9.467, 7.066, 3.123], [3.032, 9.515, 6.778], [0.92, 4.193, 3.246], [0.569, 9.955, 8.808], [9.811, 2.006, 6.766], [2.205, 10.503, 1.163], [5.727, 4.08, 9.799], [10.451, 3.453, 1.112], [2.785, 7.859, 0.695], [3.014, 9.544, 3.575], [7.222, 0.714, 10.721], [5.002, 9.777, 1.439], [6.327, 2.724, 4.586], [8.265, 9.995, 2.201], [4.262, 6.744, 3.501], [9.48, 4.705, 6.778], [1.054, 6.879, 6.223], [6.867, 4.32, 1.53], [1.296, 3.862, 6.182], [3.805, 4.834, 1.348], [4.882, 8.797, 9.139], [2.304, 1.506, 3.774], [4.285, 1.342, 5.911], [2.855, 4.226, 9.733], [1.031, 6.84, 3.049], [3.831, 3.85, 7.005], [6.877, 7.861, 7.633], [8.055, 1.783, 2.376], [6.417, 5.0, 6.906], [5.532, 10.935, 3.707], [4.866, 1.748, 8.918], [9.934, 0.247, 10.25], [9.218, 4.4, 3.65], [2.917, 0.053, 9.618], [10.724, 0.805, 1.65], [5.948, 10.464, 7.004], [6.761, 7.604, 2.332], [0.178, 9.576, 3.558], [6.532, 5.274, 3.97], [6.134, 8.283, 5.116]], "Sn": [[6.246, 0.946, 5.418], [6.475, 7.655, 9.609], [10.46, 5.373, 2.234], [2.823, 2.691, 5.531], [10.882, 6.631, 10.16], [0.784, 2.284, 2.518], [9.611, 9.395, 9.557], [1.066, 3.713, 10.581], [7.452, 3.516, 3.25], [5.599, 3.437, 7.906]]}}, "run_times": ["r²SCAN response to a field in our DFT code, 4 runs (100 to 103 atoms): 30 to 36 s each on one H100."]}